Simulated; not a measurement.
{"formula": "Sr2Pd4Ga3Al", "space_group": "P-4m2", "property": "Bader charges", "method": {"name": "r²SCAN, with Bader's analysis of the density", "program": "our DFT code", "known_error": "In our tests on over 100 crystals, our DFT code's and VASP's mean charges of an element differed by 0.01 e in the median, and by about 0.3 e at most, in perchlorates, where our DFT code's match a calculation with all the electrons."}, "notes": ["Sites are numbered by element in the order of the structure's list, and are given only where an element's atoms differ by 0.05 e or more.", "A Bader charge is not an oxidation state: in a salt it's usually smaller, and in an alloy it also counts how the atoms share the space.", "Our own script averages the atoms' charges, and gives any maximum of the density on a bond between two like atoms of a non-metal or metalloid to those atoms.", "Electrons between the atoms, as in an electride, count as an atom's unless the density has a maximum there."], "structure": {"cell": {"a": 4.435, "c": 10.139}, "sites": [["Sr", "2g", 0, 0.5, 0.2435], ["Pd", "1a", 0, 0, 0], ["Pd", "1b", 0.5, 0.5, 0], ["Pd", "2g", 0, 0.5, 0.6276], ["Ga", "1c", 0.5, 0.5, 0.5], ["Ga", "2g", 0, 0.5, 0.8796], ["Al", "1d", 0, 0, 0.5]], "relaxed_in": "r²SCAN", "starting_structure": "a calculated one from the Alexandria database"}, "values": {"mean_charges_e": {"Sr": 1.41, "Pd": -1.18, "Ga": 0.18, "Al": 1.34}, "charges_of_unlike_sites_e": {"Pd1": -0.76, "Pd2": -0.76, "Pd3": -1.59}, "mean_basin_volumes_Å3": {"Sr": 18.4, "Pd": 24.9, "Ga": 17.2, "Al": 11.5}}, "ground_state": {"method": "r²SCAN", "program": "our DFT code", "energy_above_hull_meV_per_atom": 30, "magnetic_order": "none"}, "run_times": {"this_property": ["Our DFT code, r²SCAN single point with Bader charges (10 atoms, 432 k-points): 24 s on 4 vCPUs (AMD EPYC)."]}}